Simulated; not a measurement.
{"material": "amorphous SiO₂/largely crystalline HfO₂ with an oxide layer of 50% Dy and 50% Y", "family": "dipole layers between amorphous silica and largely crystalline hafnia", "design": {"dopant": "Dy", "codopant": "Y", "share": 50}, "added_cations_1e14_per_cm2": {"Dy": 3.63, "Y": 3.63}, "method": "Learned potentials made this structure. NEP89 quenched the two films, and PET-MAD relaxed them, and then, with every mass set to 25 u, melted the middle of the stack at 5000 K, held it at 3200 K for 4.5 ps, cooled it to 1400 K in 9 ps and then to 100 K, and relaxed it. r²SCAN in our DFT code at 500 eV (PAW, Γ point, dipole correction) then relaxed it for up to 12 steps, towards 0.12 eV/Å. Atoms tagged 0 stayed where the potentials put them, and those tagged 2 moved as one body. The undoped stacks' and crystalline oxides' values were calculated beforehand in our DFT code, with the same PAW files. A threshold shift is the vacuum step of a blank, which is the same stack with a layer of HfO₂, less this stack's. The learned potential is poor for open 4f shells, so it melted Y in place of Dy, and only the DFT relaxation tells the two apart. There Dy is trivalent, with its 4f electrons held in the core, so their levels are left out of the gap.", "check_against_measurements": "This method missed its check: for six elements, differences between mean shifts were 0.32 V off, where 0.25 was allowed and predicting no change gives 0.44. That supports a large change's direction, and not its size. The other quantities are unchecked. Measured with Dy alone, in other stacks: about −0.25 V from a 1 nm cap, of which an unknown share reached the interface (Van Elshocht et al., Journal of Vacuum Science and Technology B 27, 209, 2009). Measured with Y alone, in other stacks: −0.14 V for 0.1 nm of its oxide, and −0.22 V for 0.7 nm (Zheng et al., IEEE Transactions on Electron Devices, 2022).", "limits": "There is no silicon channel, gate metal or fixed charge, and the layer was put at the interface by hand. The potentials have no explicit long-range electrostatics. PET-MAD's energies favour large dipoles more than r²SCAN's do, so it probably exaggerates differences between layers. The slab's free faces can set its gap. The melt's height is fixed by an assumed volume for each oxide, which the added thickness mostly repeats.", "note": "This is one small glass. Its step scatters from glass to glass by 0.6 to 1.2 V, depending on the layer, so only the mean of many is a prediction. A state's shares are as our DFT code divides it among the atoms, and another division would give other shares.", "caution": "Some of these results are doubtful; see the notes after them.", "zero_of_the_shifts": "The blank only adds HfO₂ to HfO₂, which should shift nothing, yet its vacuum step lies 0.26 ± 0.05 V from that of the stack with no layer, for an unknown cause. So the zero of these shifts is unsure by about that much, and those from the blank were mostly more negative than the measured ones.", "threshold_shift_of_all_cells_V": {"mean": -0.301, "standard_error": 0.07, "cells": 128, "mean_from_the_stack_with_no_layer": -0.036}, "r2SCAN": {"vacuum_step_hafnia_less_silica_eV": 0.071, "slab_gap_eV": 3.825, "highest_filled_state_shares": {"O": 0.96, "Si": 0.0, "Hf": 0.04, "Y": 0.0, "Dy": 0.0}, "lowest_empty_state_shares": {"O": 0.67, "Si": 0.14, "Hf": 0.07, "Y": 0.06, "Dy": 0.07}, "threshold_shift_V": -1.751, "largest_force_left_eV_per_angstrom": 0.098, "dopants": {"Dy": {"effective_coordination_number": 5.22, "oxygen_bond_angstrom": 2.281, "share_of_its_oxygens_on_Si": 0.56, "share_of_its_oxygens_on_Hf": 0.38}, "Y": {"effective_coordination_number": 4.94, "oxygen_bond_angstrom": 2.256, "share_of_its_oxygens_on_Si": 0.47, "share_of_its_oxygens_on_Hf": 0.53}}, "Si_O_Si_bridges": 41, "oxygens_on_one_Si": 14, "O_O_bonds": 0}, "structure_from_the_learned_potentials": {"cell_angstrom": [10.5, 10.5, 29.0], "elements": "O O Si O O Si O Si Si O O O Si O O O O O O O O O O Si O O O O O Si Si O Si Si O O O O Si O O O O Si Si O Si Si Si O O Si Si O Si O O O Si O O O Si O Si O O Si O O O Si O O Hf O O O Hf O Hf O O O O O O Hf O O Hf O O O O O Hf O Hf O Hf O Hf O Hf Hf O Hf Hf Hf O Hf O O Hf O O Hf O Hf O Hf O O O O O O O O Hf Hf O Hf O O O O Hf O Hf O O O Y O O O O O Y Dy O O O O Y Dy Y O Dy Dy O O", "tags": "10111001000001111011110001100110010111100010001010000010110100100001101012122121121112211211112112221122221222212121212211221221111211122221121211111111111111111111", "positions_angstrom": [[6.814, 7.299, 11.114], [4.267, 9.809, 8.687], [4.534, 1.824, 10.898], [2.409, 1.475, 14.288], [3.249, 1.098, 10.119], [1.011, 0.326, 6.64], [6.202, 9.382, 6.767], [7.539, 4.45, 13.886], [4.406, 6.244, 7.108], [1.91, 1.123, 5.538], [3.037, 5.492, 7.499], [6.726, 3.792, 5.079], [10.164, 8.204, 6.527], [1.04, 6.375, 10.0], [10.27, 4.228, 11.017], [3.31, 6.989, 14.869], [8.201, 2.461, 11.56], [7.624, 4.59, 7.497], [2.015, 9.443, 10.454], [6.8, 5.156, 12.639], [2.204, 4.946, 11.656], [6.053, 1.526, 10.292], [8.337, 10.475, 7.757], [10.288, 6.881, 9.068], [7.386, 8.302, 8.806], [1.736, 3.93, 9.202], [8.231, 9.542, 11.113], [5.408, 3.419, 7.361], [9.9, 5.67, 8.063], [4.163, 8.139, 14.027], [5.93, 6.449, 12.128], [10.489, 1.35, 7.345], [3.357, 1.663, 6.065], [1.176, 4.784, 10.427], [8.288, 2.269, 6.425], [9.076, 3.974, 13.412], [4.626, 5.908, 11.321], [4.198, 3.41, 10.744], [7.901, 8.188, 10.348], [9.252, 4.658, 5.575], [2.946, 2.609, 7.346], [0.332, 9.541, 5.914], [5.424, 7.358, 13.337], [2.288, 4.052, 7.674], [7.985, 3.82, 6.107], [8.599, 2.178, 9.061], [7.387, 2.463, 10.138], [4.647, 9.438, 7.146], [2.784, 10.211, 9.271], [0.233, 6.815, 5.892], [1.908, 10.267, 7.864], [6.268, 4.406, 8.35], [8.918, 1.454, 7.664], [4.84, 5.424, 5.743], [9.636, 3.175, 12.085], [10.433, 8.205, 8.141], [4.023, 4.277, 13.312], [6.736, 3.913, 9.799], [7.622, 9.087, 7.42], [9.27, 7.254, 10.275], [4.16, 0.255, 6.293], [5.475, 5.844, 8.317], [2.007, 0.714, 15.647], [4.175, 7.852, 6.899], [10.364, 5.351, 6.53], [8.543, 8.26, 6.368], [1.026, 4.237, 6.673], [3.81, 4.596, 11.782], [6.695, 3.286, 14.679], [4.233, 2.712, 5.149], [7.814, 5.514, 15.088], [5.255, 3.833, 5.764], [1.221, 6.096, 17.37], [6.869, 0.697, 23.861], [6.183, 2.654, 19.576], [6.872, 4.196, 23.871], [1.618, 0.695, 23.861], [8.982, 4.186, 16.988], [2.914, 9.437, 23.492], [9.445, 6.039, 18.989], [7.57, 6.081, 19.872], [9.64, 2.445, 22.102], [7.917, 8.162, 19.414], [2.541, 3.816, 16.081], [3.987, 9.552, 19.218], [9.311, 7.697, 23.913], [6.918, 5.943, 21.909], [2.115, 9.172, 19.901], [7.913, 4.022, 19.821], [6.914, 9.447, 21.904], [2.817, 2.925, 17.908], [6.644, 2.653, 17.555], [2.972, 4.836, 18.723], [0.301, 7.09, 14.128], [6.918, 2.453, 21.907], [2.108, 9.598, 15.539], [9.57, 3.636, 18.8], [1.666, 5.941, 21.909], [2.916, 2.441, 23.495], [6.87, 7.698, 23.862], [6.093, 9.409, 19.54], [9.168, 9.9, 17.608], [8.166, 9.443, 23.487], [4.386, 9.439, 22.102], [0.252, 0.695, 22.387], [8.167, 2.443, 23.491], [5.668, 7.476, 20.262], [8.166, 5.944, 23.494], [2.915, 5.939, 23.497], [0.251, 7.694, 22.388], [4.06, 7.691, 23.919], [0.137, 0.684, 18.295], [4.064, 4.189, 23.921], [0.432, 7.767, 20.174], [5.5, 7.691, 22.391], [0.404, 4.314, 20.231], [4.389, 5.941, 22.108], [9.672, 8.095, 18.437], [1.618, 7.691, 23.864], [0.255, 4.194, 22.392], [5.435, 4.468, 20.27], [4.482, 6.102, 19.314], [9.311, 0.691, 23.912], [9.638, 9.445, 22.096], [6.474, 5.769, 18.229], [4.059, 0.686, 23.914], [1.669, 2.451, 21.908], [8.931, 1.729, 18.578], [0.93, 2.584, 18.35], [4.154, 7.096, 17.555], [6.848, 4.468, 16.666], [5.505, 4.193, 22.395], [4.886, 4.624, 16.25], [3.149, 5.783, 16.404], [3.166, 1.16, 16.75], [4.391, 2.444, 22.108], [1.664, 9.442, 21.905], [9.314, 4.192, 23.915], [5.5, 0.691, 22.389], [6.044, 0.742, 20.26], [1.254, 5.947, 19.498], [1.622, 4.194, 23.87], [4.802, 9.256, 14.975], [9.639, 5.944, 22.105], [4.244, 2.853, 14.721], [0.065, 1.903, 12.349], [8.585, 10.457, 14.768], [4.332, 1.374, 12.424], [0.777, 0.344, 20.145], [2.871, 7.187, 19.926], [9.02, 0.256, 12.669], [10.372, 9.136, 15.288], [6.177, 9.916, 17.631], [9.459, 7.55, 16.55], [3.102, 8.713, 12.901], [0.374, 9.641, 12.988], [7.699, 0.697, 16.707], [1.22, 7.731, 12.316], [3.986, 9.326, 16.925], [0.5, 0.908, 16.211], [2.287, 0.342, 12.364], [10.055, 5.734, 15.7], [1.108, 9.226, 18.14], [4.328, 2.399, 18.98]]}, "structure_after_r2SCAN": {"cell_angstrom": [10.5, 10.5, 29.0], "elements": "O O Si O O Si O Si Si O O O Si O O O O O O O O O O Si O O O O O Si Si O Si Si O O O O Si O O O O Si Si O Si Si Si O O Si Si O Si O O O Si O O O Si O Si O O Si O O O Si O O Hf O O O Hf O Hf O O O O O O Hf O O Hf O O O O O Hf O Hf O Hf O Hf O Hf Hf O Hf Hf Hf O Hf O O Hf O O Hf O Hf O Hf O O O O O O O O Hf Hf O Hf O O O O Hf O Hf O O O Y O O O O O Y Dy O O O O Y Dy Y O Dy Dy O O", "tags": "10111001000001111011110001100110010111100010001010000010110100100001101012122121121112211211112112221122221222212121212211221221111211122221121211111111111111111111", "positions_angstrom": [[6.83, 7.182, 11.015], [4.267, 9.809, 8.687], [4.573, 1.757, 10.897], [2.593, 1.252, 14.247], [3.265, 0.989, 10.194], [1.011, 0.326, 6.64], [6.202, 9.382, 6.767], [7.696, 4.298, 13.765], [4.406, 6.244, 7.108], [1.91, 1.123, 5.538], [3.037, 5.492, 7.499], [6.726, 3.792, 5.079], [10.164, 8.204, 6.527], [1.052, 6.34, 9.97], [10.314, 4.14, 10.933], [3.552, 6.896, 14.877], [8.237, 2.432, 11.534], [7.624, 4.59, 7.497], [2.041, 9.302, 10.398], [6.956, 5.025, 12.524], [2.237, 4.937, 11.627], [6.07, 1.499, 10.231], [8.337, 10.475, 7.757], [10.288, 6.881, 9.068], [7.386, 8.302, 8.806], [1.782, 3.895, 9.198], [8.207, 9.494, 11.109], [5.408, 3.419, 7.361], [9.9, 5.67, 8.063], [4.348, 8.008, 13.942], [6.044, 6.304, 12.081], [10.489, 1.35, 7.345], [3.357, 1.663, 6.065], [1.205, 4.752, 10.404], [8.288, 2.269, 6.425], [9.265, 3.896, 13.335], [4.688, 5.784, 11.347], [4.175, 3.325, 10.758], [7.902, 8.147, 10.339], [9.252, 4.658, 5.575], [2.946, 2.609, 7.346], [0.332, 9.541, 5.914], [5.628, 7.202, 13.326], [2.288, 4.052, 7.674], [7.985, 3.82, 6.107], [8.599, 2.178, 9.061], [7.395, 2.452, 10.138], [4.647, 9.438, 7.146], [2.78, 10.156, 9.274], [0.233, 6.815, 5.892], [1.908, 10.267, 7.864], [6.268, 4.406, 8.35], [8.918, 1.454, 7.664], [4.84, 5.424, 5.743], [9.725, 3.061, 12.004], [10.433, 8.205, 8.141], [4.006, 4.161, 13.338], [6.734, 3.901, 9.795], [7.622, 9.087, 7.42], [9.282, 7.233, 10.268], [4.16, 0.255, 6.293], [5.475, 5.844, 8.317], [2.18, 0.4, 15.55], [4.175, 7.852, 6.899], [10.364, 5.351, 6.53], [8.543, 8.26, 6.368], [1.026, 4.237, 6.673], [3.826, 4.509, 11.814], [6.895, 3.053, 14.435], [4.233, 2.712, 5.149], [7.973, 5.309, 15.0], [5.255, 3.833, 5.764], [1.491, 5.679, 17.17], [7.182, 0.292, 23.679], [6.509, 2.252, 19.401], [7.185, 3.792, 23.689], [1.93, 0.29, 23.68], [9.24, 3.832, 16.768], [3.226, 9.032, 23.311], [9.718, 5.648, 18.792], [7.838, 5.681, 19.708], [9.952, 2.04, 21.92], [8.173, 7.762, 19.231], [2.895, 3.419, 16.022], [4.246, 9.159, 19.05], [9.623, 7.292, 23.732], [7.23, 5.538, 21.728], [2.379, 8.782, 19.726], [8.201, 3.637, 19.622], [7.227, 9.042, 21.722], [3.073, 2.539, 17.82], [6.896, 2.292, 17.338], [3.228, 4.446, 18.62], [0.486, 6.85, 13.95], [7.231, 2.048, 21.726], [2.263, 9.307, 15.275], [9.847, 3.283, 18.581], [1.978, 5.536, 21.728], [3.229, 2.036, 23.313], [7.182, 7.293, 23.681], [6.336, 9.004, 19.357], [9.417, 9.512, 17.448], [8.478, 9.038, 23.306], [4.698, 9.034, 21.92], [0.564, 0.29, 22.206], [8.479, 2.038, 23.31], [5.95, 7.07, 20.094], [8.479, 5.539, 23.313], [3.227, 5.534, 23.315], [0.564, 7.289, 22.207], [4.372, 7.286, 23.738], [0.359, 0.316, 18.156], [4.377, 3.784, 23.74], [0.702, 7.385, 19.986], [5.813, 7.286, 22.21], [0.67, 3.933, 20.046], [4.701, 5.536, 21.927], [9.923, 7.711, 18.285], [1.93, 7.286, 23.683], [0.567, 3.789, 22.21], [5.759, 4.076, 20.094], [4.745, 5.695, 19.201], [9.623, 0.286, 23.731], [9.95, 9.04, 21.914], [6.721, 5.398, 18.073], [4.371, 0.281, 23.733], [1.981, 2.046, 21.726], [9.147, 1.367, 18.418], [1.159, 2.197, 18.195], [4.408, 6.699, 17.445], [7.097, 4.144, 16.528], [5.818, 3.788, 22.214], [5.174, 4.366, 16.03], [3.436, 5.45, 16.242], [3.297, 0.721, 16.72], [4.703, 2.039, 21.926], [1.977, 9.037, 21.724], [9.626, 3.787, 23.734], [5.812, 0.286, 22.208], [6.348, 0.338, 20.06], [1.526, 5.555, 19.323], [1.934, 3.789, 23.688], [4.962, 9.197, 14.818], [9.951, 5.539, 21.924], [4.486, 2.574, 14.56], [0.142, 1.786, 12.245], [8.762, 10.161, 14.668], [4.493, 1.298, 12.426], [1.016, -0.057, 19.983], [3.132, 6.813, 19.76], [9.178, 0.097, 12.641], [10.545, 8.837, 15.173], [6.394, 9.484, 17.454], [9.725, 7.185, 16.397], [3.302, 8.494, 12.758], [0.522, 9.459, 12.879], [7.898, 0.317, 16.599], [1.384, 7.562, 12.182], [4.142, 8.919, 16.781], [0.658, 0.568, 16.068], [2.471, 0.095, 12.392], [10.289, 5.404, 15.499], [1.41, 8.869, 17.943], [4.653, 2.041, 18.8]]}, "notes_on_the_results": {"known_limit": "Where our DFT code holds a lanthanide's 4f shell in the core, it uses pslibrary's PAW files with an added f projector. That projector was set by agreement with VASP, so a repeat in VASP isn't wholly independent. "}, "run_times": ["melt and quench of 2 cells with the learned potential PET-MAD, 64 runs (164 atoms): 2,441 to 5,552 s each on 4 vCPUs (AMD EPYC, Intel Xeon).", "r²SCAN relaxation in our DFT code, 128 runs (164 atoms): 108 to 2,228 s each on 16 vCPUs (AMD EPYC, Intel Xeon).", "HSE06 single point in our DFT code, 4 runs (164 atoms): 458 to 1,429 s each on 16 vCPUs (AMD EPYC, Intel Xeon)."]}